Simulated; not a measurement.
{"series": "Crystals of M(C13H32N3Si2)(hmds)2 (C13H32N3Si2 is CC(C)N=C([N-]C(C)C)N([Si](C)(C)C)[Si](C)(C)C; hmds is C[Si](C)(C)[N-][Si](C)(C)C)", "what_changes": "the metal M, or the crystal's form", "about": "These values are gathered from the members' own records, and the series may have further members that aren't given here. A pair of members is compared in the methods that have both. The methods disagree on it if two put it in opposite orders, each by more than any stated margin, and it's otherwise too close to tell if one is within that margin. Signs are counted likewise. A percentage is null where the mean size is within the margin. Agreement between methods doesn't show that they're right.", "quantities": [{"quantity": "the static energy of sublimation, in kJ/mol", "methods_and_checks": ["Plane-wave PAW DFT in VASP 6.6.1, at 520 eV, without spin–orbit coupling. rev-vdW-DF2 relaxed the crystal, with its cell and in its starting symmetry unless a mode at Γ proved clearly unstable, and the free molecule. r²SCAN-D4, r²SCAN+rVV10 and, in all but the dearest crystals, PBE0-D4 are single points on those structures. The compound is taken to stay this crystal and to evaporate whole: melting, other crystal forms, the loss of a ligand and decomposition weren't calculated, so a value doesn't show that it can be sublimed. In a check against measurements, rev-vdW-DF2 met our marks for enthalpies and temperatures, but missed our mark for changes between like compounds. They're mostly halides, carbonyls, cyclopentadienyls and β-diketonates, with no amide or alkoxide. Some vibrations, single points and gases' shapes were redone after its first scores. On 69 measured crystals the enthalpy's mean error was 13% in rev-vdW-DF2, 13% in r²SCAN-D4, 19% in r²SCAN+rVV10 and 11% in PBE0-D4, with biases of +8%, +3%, +17% and +3%. Part of that is the measurements', as two of one compound differ by 13% on average, in the 39 that have several. In rev-vdW-DF2 the change between 92 like pairs was off by 14 kJ/mol (81% of its mean size), with the right sign in 40 of the 53 changes of 10 kJ/mol or more. On 29, the kelvins at which a measured pressure is reached were off by 8%, 12%, 8% and 12%, in that order of methods, and the pressures by a mean 1.0, 1.6, 1.0 and 1.7 powers of ten. For the 16 metal-organics, hypothetical packings included, log10 of the calculated pressure over the measured one averaged +1.2, +1.9, +0.1 and +2.4, and 9 M(acac)3's entropies of sublimation were 12 to 20% too high, which r²SCAN+rVV10's high enthalpies offset. Hypothetical packings were off by 24% in 25 enthalpies and 15% in 6 temperatures, in rev-vdW-DF2. The worst temperature, ZrBr4's, was off by -44%."], "members": [{"member": "Ce(C13H32N3Si2)(hmds)2 in P2_1/c, COD 4124167", "rev-vdW-DF2": 165.8, "r²SCAN-D4": 140.9, "r²SCAN+rVV10": 164.2, "PBE0-D4": 136.8}, {"member": "Gd(C13H32N3Si2)(hmds)2 in P2_1/c, hypothetical, packed as its analogue in COD 4124167", "rev-vdW-DF2": 164.1, "r²SCAN-D4": 138.4, "r²SCAN+rVV10": 161.8, "PBE0-D4": 134.8}, {"member": "Lu(C13H32N3Si2)(hmds)2 in P2_1/c, hypothetical, packed as its analogue in COD 4124167", "rev-vdW-DF2": 164.7, "r²SCAN-D4": 138.8, "r²SCAN+rVV10": 163.1, "PBE0-D4": 134.8}], "agreement": {"margin": 2.0, "all methods": {"on_each_member's_sign": {"agree": 3, "disagree": 0}, "on_each_pair's_order": {"agree": 0, "disagree": 0, "too_close_to_tell": 3}}, "r²SCAN-D4 against rev-vdW-DF2": {"on_each_member's_sign": {"agree": 3, "disagree": 0}, "on_each_pair's_order": {"agree": 0, "disagree": 0, "too_close_to_tell": 3}, "mean_difference": -25.5, "mean_absolute_difference_as_percent_of_the_mean_size": 15.5, "mean_absolute_difference_in_changes_between_members_as_percent_of_their_mean_size": null}, "r²SCAN+rVV10 against rev-vdW-DF2": {"on_each_member's_sign": {"agree": 3, "disagree": 0}, "on_each_pair's_order": {"agree": 0, "disagree": 0, "too_close_to_tell": 3}, "mean_difference": -1.83, "mean_absolute_difference_as_percent_of_the_mean_size": 1.1, "mean_absolute_difference_in_changes_between_members_as_percent_of_their_mean_size": null}, "PBE0-D4 against rev-vdW-DF2": {"on_each_member's_sign": {"agree": 3, "disagree": 0}, "on_each_pair's_order": {"agree": 0, "disagree": 0, "too_close_to_tell": 3}, "mean_difference": -29.4, "mean_absolute_difference_as_percent_of_the_mean_size": 17.8, "mean_absolute_difference_in_changes_between_members_as_percent_of_their_mean_size": null}}}]}